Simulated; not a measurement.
{"formula": "KPb2(CO3)2F", "space_group": "P6_3/mmc", "property": "orbital make-up of the electronic states", "method": {"name": "r²SCAN+rVV10, with Löwdin's projections of the states", "program": "our DFT code", "known_error": "In our tests on 61 crystals, our DFT code and VASP agreed within 0.05 eV on a centre and 1 point on a share nine times in ten, but another choice of orbitals often changes a share by 10 to 60% of itself, and typically moves a centre by 0.1 eV, or by 0.3 for an early metal's d and 0.7 for a metal's p."}, "notes": ["Our DFT code projects the states on free atoms' orbitals, made orthogonal by Löwdin's method, and our own script averages over energy, so counts and shares are approximate.", "A shell's centre is the mean energy of the middle 80% of its filled states, over all its element's atoms, and its marks are the means around their 10% and 90% points. Its count includes its share of the bonds, so a formally empty shell has one too.", "What a shell has below the lowest energy that is counted, as in the 2s bands of N, O and F, is left out, so its count can be short.", "Energies are from the valence-band top, and states are counted down to −12 eV, or −17 for K 3p and Pb 6s. A shell may have gaps between its marks, so its centre is a mean and needn't be a level. Weight in a distant band can pull a mark far out, and the centre too.", "The shares of the highest filled and the lowest empty state are means over any states that are degenerate with them. Those within 0.3 eV can differ, since a flatter band nearby can outweigh that state.", "The rest of the states lies in shells that aren't named, such as most elements' outer s, or in no orbital, as between the atoms. Most metals' empty p shells aren't projected on, so their neighbours' counts and shares take in part of that weight.", "These states are calculated without spin–orbit coupling, which would split Pb 6p.", "The remaining notes are on the crystal's structure and ground state.", "The gap in r²SCAN+rVV10 is typically 20 to 30% too narrow, by our tests.", "With spin–orbit coupling a gap in r²SCAN+rVV10 is usually too narrow, so it needn't be nearer the real one than the gap without."], "structure": {"cell": {"a": 5.272, "c": 13.755}, "sites": [["K", "2c", "1/3", "2/3", 0.25], ["Pb", "4f", "1/3", "2/3", 0.5803], ["C", "4e", 0, 0, 0.1057], ["O", "12k", 0.141, 0.282, 0.1052], ["F", "2d", "1/3", "2/3", 0.75]], "relaxed_in": "r²SCAN+rVV10", "starting_structure": "a measured one from the Crystallography Open Database"}, "values": {"filled_shells": {"K 3p": {"electrons_per_atom": 6.0, "centre_eV": -11.11, "lower_mark_eV": -11.2, "upper_mark_eV": -10.7}, "Pb 6s": {"electrons_per_atom": 1.9, "centre_eV": -5.15, "lower_mark_eV": -8.0, "upper_mark_eV": -0.6}, "Pb 6p": {"electrons_per_atom": 0.9, "centre_eV": -3.47, "lower_mark_eV": -7.4, "upper_mark_eV": -1.0}, "C 2p": {"electrons_per_atom": 1.4, "centre_eV": -5.75, "lower_mark_eV": -6.6, "upper_mark_eV": -4.9}, "O 2p": {"electrons_per_atom": 4.8, "centre_eV": -3.02, "lower_mark_eV": -6.9, "upper_mark_eV": -0.5}, "F 2p": {"electrons_per_atom": 5.6, "centre_eV": -3.23, "lower_mark_eV": -4.9, "upper_mark_eV": -2.5}}, "shares_within_0.3_eV_of_the_valence_band_top_percent": {"O 2p": 80, "Pb 6s": 15, "Pb 6p": 2, "F 2p": 1, "the rest": 1}, "shares_within_0.3_eV_of_the_conduction_band_bottom_percent": {"Pb 6p": 69, "C 2p": 17, "O 2p": 4, "Pb 6s": 2, "the rest": 8}, "shares_of_the_highest_filled_state_percent": {"O 2p": 65, "Pb 6s": 27, "F 2p": 4, "Pb 6p": 3, "the rest": 1}, "shares_of_the_lowest_empty_state_percent": {"Pb 6p": 71, "C 2p": 18, "O 2p": 2, "Pb 6s": 1, "the rest": 8}}, "ground_state": {"method": "r²SCAN+rVV10", "program": "our DFT code", "energy_above_hull_meV_per_atom": 0, "magnetic_order": "none"}, "notes_on_the_results": {"notes": ["The highest energy at which K 3p holds most of the states is −11.03 eV, and the next band begins 2.05 eV above that."]}, "run_times": {"this_property": ["Our DFT code, r²SCAN+rVV10 single point with density of states (24 atoms, 108 k-points, 576-point k-mesh for the density of states): 20 s on 16 vCPUs (AMD EPYC)."]}}